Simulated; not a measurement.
{"formula": "CoIr3", "space_group": "C2/m", "property": "magnetic ground state among collinear orders", "method": {"name": "r²SCAN", "program": "dft", "known_error": "On metals of V to Ni other than oxides and halides in our tests, it told rightly whether a magnet has a net moment or is an antiferromagnet in 82 of 96, made strong magnets' net moments 14% too large on average, and gave moments to 13 of 22 that have no magnetic order. Its competing phases and elements may have used one too. Put on one zero, their energies agreed within 0.13 meV per atom in nine of ten, but about one magnetic run in fifty ended in another state."}, "notes": ["The moments are spins alone, and a site's is that within a sphere whose radius is about 0.4 of its atom's shortest bond.", "A label such as Ir1 counts that element's sites, in the structure's order.", "The values with spin–orbit coupling rest on a further run, with no atom moved and the spins started along c. All the others leave it out.", "r²SCAN puts the magnetic metals Cr, Fe and Co too low in energy beside many of their compounds, so one that has been made can seem unstable, most of all where that element is among its competing phases.", "r²SCAN can give a metal moments that are too large, or that the real one lacks, and can choose the wrong order."], "caution": "Some of these results are doubtful; see the notes after them.", "values": {"magnetic_order": "antiferromagnetic", "kind_of_order_is_decided_in_this_method": true, "net_moment_μB_per_formula_unit": 0.0, "site_moments_μB": {"Co": [1.96, -1.96], "Ir1": [0.04, -0.04], "Ir2": [0.05, -0.05]}, "with_spin_orbit": {"sizes_of_spin_moments_μB": {"Co": 1.93}}, "without_it_on_the_same_k_points": {"sizes_of_spin_moments_μB": {"Co": 1.96}}, "list_of_orders": [{"order": "the ground state's order (spins opposed in none of the Co–Co pairs at 2.69 Å, half at 4.61 Å and all at 4.63 Å)", "energy_meV_per_magnetic_atom": -50}, {"order": "spins opposed in none of the Co–Co pairs at 2.69 Å, none at 4.61 Å and all at 4.63 Å", "energy_meV_per_magnetic_atom": -37}, {"order": "spins opposed in none of the Co–Co pairs at 2.69 Å, all at 4.61 Å and all at 4.63 Å", "energy_meV_per_magnetic_atom": -23}, {"order": "parallel spins", "energy_meV_per_magnetic_atom": 0}, {"order": "spins opposed in all of the Co–Co pairs at 2.69 Å, half at 4.61 Å and none at 4.63 Å", "energy_meV_per_magnetic_atom": 60}]}, "structure": {"cell": {"a": 8.836, "b": 2.693, "c": 4.62, "beta": 100.29}, "sites": [["Co", "2a", 0, 0, 0], ["Ir", "2d", 0, 0.5, 0.5], ["Ir", "4i", 0.2507, 0, 0.7532]], "relaxed_in": "r²SCAN", "starting_structure": "a calculated one from the Alexandria database"}, "ground_state": {"method": "r²SCAN", "program": "dft", "energy_above_hull_meV_per_atom": 4}, "notes_on_the_results": {"notes": ["By their coarse meshes of k-points, the list's energies can be several meV off.", "Spins are parallel out to 2.69 Å, and opposed in 2/3 of the Co–Co pairs at 4.62 Å and in all at 5.35 Å. The spins form (1 0 −1) layers 2.2 Å apart, two up and two down.", "This is the lowest state found from 11 collinear starts. The list's distances and energies, per Co, are from rougher runs with fewer k-points, on the structure relaxed from parallel spins. With the two compared states relaxed and with the full k-points, this state lies 53 meV per Co below parallel spins. The list leaves out further states, from +20 up."]}}